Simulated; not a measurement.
{"material": "WSeS on PtTeSe", "family": "stacked monolayers of transition-metal dichalcogenides", "design": {"first": "PtTeSe", "second": "WSeS"}, "what": "The band offsets of one monolayer on another. The barrier for an electron is the second sheet's conduction edge less the first's, and for a hole the first's valence edge less the second's. Where a sheet's two faces are of different elements, the one named last faces the other sheet. A polar sheet's free structure may be given either way up. No sheet's stability was tested. Structures are Cartesian, in Å.", "method": "Each free sheet is relaxed in r²SCAN+rVV10 within its structure type, after a rough relaxation in PBEsol. Its band edges against the vacuum are HSE06's, with r²SCAN's shift by spin–orbit coupling. A slightly strained common cell, relaxed in r²SCAN+rVV10, adds the dipole that joining makes. It stands for a twisted or incommensurate stack, on which the spacing and binding depend. The sheets' mixing of states and screening of each other are left out, as are excitons, and an alloy is one ordered cell. All is in VASP, without spin polarisation.", "check_against_measurements": {"summary": "Five measured barriers for electrons, all between dichalcogenides of Mo, W or Pt, were missed by 0.07 eV on average, and the difference between two that share a sheet by 0.13 eV, against 0.29 for predicting no change. Three are differences of excitons' energies that neglect their binding, so are probably too small (Baranowski 2017, Catanzaro 2023, Zhao 2024), one is converted from a valence offset (Li 2021, with Goryca 2019's gaps), and the only one from tunnelling spectra was missed by 0.26 eV (Zhang 2025). No polar sheet, no sheet of Zr, Hf or Pd, and no gap or binding energy was checked.", "properties": {"barrier for electrons": {"bar": "missed, with only five measured junctions and four independent changes, where it asks for six of each (their error in a change was 0.13 eV, against 0.29 for predicting none)", "least_change_taken_as_resolved": "0.3 eV"}}, "failed": {"barrier for holes": "an error in a change of 1.12 eV, against a bar of 0.35 and 1.07 for predicting no change, mostly through three doubtful measurements among nine"}}, "caution": "Some of these results are doubtful; see the notes after them.", "first": {"name": "PtTeSe", "formula": "PtTeSe", "structure_type": "octahedra, like CdI₂", "edges_against_the_facing_vacuum_eV": {"r2SCAN": {"valence": -5.848, "conduction": -4.722}, "HSE06": {"valence": -5.997, "conduction": -4.565}, "HSE06_with_spin_orbit_shift": {"valence": -5.727, "conduction": -4.596}}, "edges_in_this_cell's_zone": ["Γ", "0.82 Å⁻¹ from Γ"], "gap_eV": 1.131, "least_direct_gap_eV": 1.656, "vacuum_rise_from_far_to_facing_side_eV": 0.883, "before_relaxing": {"symbols": ["Se", "Pt", "Te"], "cell": [[3.6608, 0.0, 0.0], [-1.8304, 3.170346, 0.0], [0.0, 0.0, 17.188142]], "positions": [[-0.0, 2.113564, 7.0], [0.0, 0.0, 8.444454], [1.8304, 1.056782, 10.188142]]}, "relaxed": {"symbols": ["Se", "Pt", "Te"], "cell": [[3.832608, 0.0, 0.0], [-1.916304, 3.319136, 0.0], [0.0, 0.0, 16.727501]], "positions": [[-0.0, 2.212757, 7.0], [-0.0, 0.0, 8.309944], [1.916304, 1.106379, 9.727501]]}}, "second": {"name": "WSeS", "formula": "WSeS", "structure_type": "trigonal prisms, like MoS₂", "edges_against_the_facing_vacuum_eV": {"r2SCAN": {"valence": -5.966, "conduction": -4.127}, "HSE06": {"valence": -6.168, "conduction": -3.981}, "HSE06_with_spin_orbit_shift": {"valence": -5.938, "conduction": -4.034}}, "edges_in_this_cell's_zone": ["K", "K"], "gap_eV": 1.904, "least_direct_gap_eV": 1.904, "vacuum_rise_from_far_to_facing_side_eV": 0.709, "before_relaxing": {"symbols": ["S", "W", "Se"], "cell": [[3.1702, 0.0, 0.0], [-1.5851, 2.745474, 0.0], [0.0, 0.0, 17.387262]], "positions": [[0.0, 1.830316, 7.0], [0.0, 0.0, 8.583144], [0.0, 1.830316, 10.387262]]}, "relaxed": {"symbols": ["S", "W", "Se"], "cell": [[3.237731, 0.0, 0.0], [-1.618866, 2.803957, 0.0], [0.0, 0.0, 17.230382]], "positions": [[-0.0, 1.869305, 7.0], [-0.0, 0.0, 8.529773], [-0.0, 1.869305, 10.230382]]}}, "alignment": "type I, with both carriers lowest in PtTeSe", "barriers_from_first_into_second_eV": {"electron": 0.515, "hole": 0.258}, "stack": {"principal_strains": [[-0.0122, -0.0122], [0.0126, 0.0126]], "spacing_A": 3.362, "rigid_binding_meV_per_A2": 16.13, "rise_of_second_sheet_by_the_dipole_eV": -0.047, "before_relaxing": {"symbols": ["Se", "Pt", "Te", "Se", "Pt", "Te", "Se", "Pt", "Te", "S", "W", "Se", "S", "W", "Se", "S", "W", "Se", "S", "W", "Se"], "cell": [[6.557372, 0.0, 0.0], [3.278687, 5.678851, 0.0], [0.0, 0.0, 23.296883]], "positions": [[2.18579, 0.0, 9.727501], [0.0, 0.0, 8.417557], [4.371582, 3.7859, 7.0], [5.464477, 1.89295, 9.727501], [3.278686, 1.89295, 8.417557], [4.371582, -0.0, 7.0], [2.185791, 3.7859, 9.727501], [6.557373, 3.7859, 8.417557], [1.092896, 1.89295, 7.0], [3.588686, 2.06295, 13.066501], [1.949343, 3.009425, 14.596274], [3.588686, 2.06295, 16.296883], [6.867373, 2.06295, 13.066501], [5.228029, 3.009425, 14.596274], [6.867373, 2.06295, 16.296883], [5.22803, 4.902375, 13.066501], [0.31, 0.17, 14.596274], [5.22803, 4.902375, 16.296883], [8.506716, 4.902375, 13.066501], [3.588686, 0.17, 14.596274], [8.506716, 4.902375, 16.296883]]}, "relaxed": {"symbols": ["Se", "Pt", "Te", "Se", "Pt", "Te", "Se", "Pt", "Te", "S", "W", "Se", "S", "W", "Se", "S", "W", "Se", "S", "W", "Se"], "cell": [[6.557372, 0.0, 0.0], [3.278687, 5.678851, 0.0], [0.0, 0.0, 23.339933]], "positions": [[2.189713, 0.008868, 9.77268], [-0.000283, 0.000356, 8.450122], [4.373086, 3.788478, 7.0], [5.458779, 1.892619, 9.779351], [3.278968, 1.893263, 8.441855], [4.372752, -0.002146, 7.000361], [2.188562, 3.777892, 9.776854], [6.557694, 3.785738, 8.449125], [1.090807, 1.892802, 7.001094], [3.586783, 2.063179, 13.132189], [1.949953, 3.010658, 14.65281], [3.588171, 2.06271, 16.338401], [6.871909, 2.064054, 13.135961], [5.227992, 3.00659, 14.653655], [6.867671, 2.062789, 16.338833], [5.226482, 4.896124, 13.144562], [0.310155, 0.170506, 14.653583], [5.227545, 4.901703, 16.339933], [8.505115, 4.907196, 13.13913], [3.587598, 0.170585, 14.65349], [8.506393, 4.902734, 16.339128]]}}, "notes_on_the_results": {"warnings": ["One barrier is too near zero for this method to settle the type of alignment."]}, "run_times": ["r²SCAN+rVV10 relaxation of a free sheet in VASP, on 8×8 k-points (3 atoms): 278 s on 16 vCPUs (AMD EPYC).", "r²SCAN and HSE06 bands of a free sheet in VASP, on 12×12 k-points (3 atoms): 87 s on 16 vCPUs (Intel Xeon).", "r²SCAN bands of a free sheet with spin–orbit coupling in VASP, on 24×24 k-points (3 atoms): 518 s on 16 vCPUs (AMD EPYC).", "r²SCAN+rVV10 relaxation of a free sheet in VASP, on 10×10 k-points (3 atoms): 328 s on 16 vCPUs (Intel Xeon).", "r²SCAN and HSE06 bands of a free sheet in VASP, on 18×18 k-points (3 atoms): 591 s on 16 vCPUs (AMD EPYC).", "r²SCAN bands of a free sheet with spin–orbit coupling in VASP, on 36×36 k-points (3 atoms): 524 s on 16 vCPUs (AMD EPYC).", "r²SCAN+rVV10 search for the stack's spacing in VASP, on 4×4 k-points (21 atoms): 533 s on 16 vCPUs (AMD EPYC).", "r²SCAN+rVV10 relaxation of the stack in VASP, on 4×4 k-points (21 atoms): 751 s on 16 vCPUs (AMD EPYC).", "r²SCAN+rVV10 energy and dipole of the stack in VASP, on 4×4 k-points (21 atoms): 317 s on 16 vCPUs (AMD EPYC).", "r²SCAN+rVV10 energy and dipole of the stack's lower sheet in VASP, on 4×4 k-points (9 atoms): 142 s on 16 vCPUs (AMD EPYC).", "r²SCAN+rVV10 energy and dipole of the stack's upper sheet in VASP, on 4×4 k-points (12 atoms): 199 s on 16 vCPUs (AMD EPYC)."]}